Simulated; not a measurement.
{"formula": "Ca4Cu2Al3", "space_group": "C2/m", "property": "optical response and colour of a metal", "method": {"name": "r²SCAN", "program": "dft", "known_error": "In our tests on 21 metals, its reflectance near 633 nm missed the measured one by 4 percentage points in the median, but by 19 to 28 in copper, TiN and AuAl₂, and in an earlier test by 38 in VN."}, "notes": ["The spectrum is that of independent particles, without local fields or spin–orbit coupling. The free electrons' damping isn't calculated, but taken as 0.1 eV. The transitions between bands are smeared by 0.1 eV, and their lifetimes, which would smooth peaks and dips, are left out.", "A reflectance is a flat surface's at normal incidence, and the colour is that of its mirror reflection in daylight. They and ε are means over polarisations. The film is free-standing and has that mean ε, and the sunlight is AM1.5G. The sphere is far smaller than the wavelength, and a value for a range is a mean over photon energy.", "r²SCAN puts the filled d bands of Cu too high, so any transitions from them begin too low, in a true metal by some tenths of an eV.", "The lowest plasmon is taken as the first energy at which ε₁ rises through zero with an ε₂ under 2, or under 5 if that zero is sharp. The strongest peak of energy loss can lie far higher. Over 8 eV ε₁ often grazes zero, so the plasmon can be many eV wide, and another zero could have counted. Its energy hasn't been tested against measurement."], "structure": {"cell": {"a": 15.274, "b": 4.112, "c": 7.253, "beta": 108.12}, "sites": [["Ca", "4i", 0.232, 0, 0.1808], ["Ca", "4i", 0.4167, 0, 0.6209], ["Cu", "4i", 0.4144, 0, 0.058], ["Al", "2a", 0, 0, 0], ["Al", "4i", 0.0907, 0, 0.7362]], "relaxed_in": "r²SCAN", "starting_structure": "a calculated one from the Alexandria database"}, "values": {"unscreened_plasma_energy_of_free_electrons_eV": 3.45, "least_unscreened_plasma_energy_over_polarisations_eV": 2.87, "polarisation_of_plasmon_and_onset": "in the direction in which the crystal conducts best", "lowest_plasmon_eV": 11.38, "interband_onset_eV": null, "reflectance_percent": {"450 nm": 53, "550 nm": 60, "633 nm": 65, "650 nm": 66}, "permittivity_at_633_nm": {"ε1": -9.3, "ε2": 13}, "interband_ε2": {"0.5 eV": 78, "0.75 eV": 45, "1 eV": 29, "1.25 eV": 24, "1.5 eV": 21, "2 eV": 13, "3 eV": 6.8, "5 eV": 4.5}, "plasmonic_quality_−ε1/ε2_at_633_nm": 0.71, "colour_CIELAB": {"L*": 82, "a*": 2, "b*": 6, "C*": 7}, "sunlight_absorbed_by_an_opaque_piece_percent": 36, "daylight_through_a_10_nm_film_percent": 36, "width_of_hyperbolic_range_eV": 0.0, "absorption_of_a_small_sphere_in_water_um2_per_um3": {"400 to 700 nm": 28, "700 to 1350 nm": 5.3}, "mean_interband_ε2_from_800_to_2500_nm": 36}, "ground_state": {"method": "r²SCAN", "program": "dft", "energy_above_hull_meV_per_atom": 53, "magnetic_order": "none"}, "notes_on_the_results": {"notes": ["The free electrons' plasma energy is 3.45 eV (4.1 along b, 3.2 along c and 2.9 perpendicular to the bc plane). The plasmon is given for light polarised in the direction in which the crystal conducts best. With the transitions between bands, the lowest plasmon lies at 11.38 eV, where that polarisation's ε₁ rises through zero and ε₂, with the free electrons' part, is 0.38.", "For light polarised in the direction in which the crystal conducts best, the ε₂ of the transitions between bands is already over 1 at 0.3 eV, the lowest energy that is looked at, so no onset is given. A clear window, in which it stays under 1 just above the plasmon, is looked for only where the plasmon lies under 5 eV.", "At 633 nm, depending on the polarisation, the reflectance runs from 63 to 67%, a contrast of 4 points.", "The absorption of a small sphere of it in water has no strong, clear peak between 0.5 and 5 eV, but rises to 106 μm² per μm³ by 5 eV. The sphere's plasmon needs ε₁ near −3.5 and a small ε₂.", "From 0.81 eV to 1.41 eV, ε₁ is negative for one polarisation and positive for another. But to count as hyperbolic it has to be larger in size than ε₂ in both, and no such range is 0.05 eV wide. Within that stretch it comes nearest at 1.20 eV, where ε is −21 + 22i along b and 1.5 + 27i at 44° from c."]}, "run_times": {"this_property": ["r²SCAN single point with independent-particle optics (9 atoms, 288 k-points, 126 bands, k·p interpolation between the k-points): 1.9 min on 4 vCPUs (AMD EPYC)."]}}